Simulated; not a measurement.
{"formula": "Cs3HgF6", "space_group": "P2_1/c", "property": "refractive index and optical absorption", "method": {"name": "r²SCAN by independent particles, moved to HSE06's gap, without excitons, local fields, phonons or spin–orbit coupling", "program": "dft", "known_error": "We have no test on magnets, and in our tests on 54 other crystals with direct gaps over 1.2 eV, it missed the refractive index measured below the gap by 3% on average."}, "notes": ["The onsets share the error of HSE06's gap. We have no test on such magnets, and in our tests on 44 magnetic insulators of 3d metals HSE06 missed the measured gap by 0.7 eV on average.", "The remaining notes are on the crystal's structure and ground state.", "r²SCAN can choose the wrong magnetic order, or give one to a crystal that really has none."], "caution": "Some of these results are doubtful; see the notes after them.", "structure": {"cell": {"a": 6.963, "b": 7.061, "c": 11.722, "beta": 125.43}, "sites": [["Cs", "2a", 0, 0, 0], ["Cs", "4e", 0.2694, 0.0318, 0.7517], ["Hg", "2d", 0.5, 0, 0.5], ["F", "4e", 0.2027, 0.0469, 0.2959], ["F", "4e", 0.3026, 0.6906, 0.0339], ["F", "4e", 0.3759, 0.2501, 0.0756]], "relaxed_in": "r²SCAN", "starting_structure": "a calculated one from the Alexandria database"}, "values": {"refractive_index_at_long_wavelengths": 1.64, "electronic_permittivity": 2.69, "refractive_index_at_589_nm": 1.84, "refractive_index_at_589_nm_by_polarisation": {"along b": 1.82, "at 5° from c": 1.82, "nearly perpendicular to the bc plane": 1.89}, "birefringence_at_long_wavelengths": 0.064, "birefringence_at_589_nm": 0.079, "abbe_number": null, "onset_of_direct_absorption_at_1_per_μm_eV": 1.53, "onset_above_band_gap_eV": 0.0, "onset_of_direct_absorption_at_10_per_μm_eV": 2.18, "direct_absorption_at_589_nm_per_μm": 0.0074, "efficiency_of_an_ideal_solar_cell_0.5_μm_thick_by_direct_absorption_percent": 15.1}, "ground_state": {"method": "r²SCAN", "program": "dft", "energy_above_hull_meV_per_atom": 14, "magnetic_order": "antiferromagnetic"}, "notes_on_the_results": {"notes": ["Every transition is moved up by 1.15 eV, which makes the least direct gap 1.53 eV, as in HSE06. That is also its band gap.", "The transition across r²SCAN's least direct gap is forbidden or nearly so: its Kane energy 2|p|²/m is under 0.01 eV. No transition at that point up to 3.0 eV higher has a mean Kane energy of 1 eV.", "The polarisations' onsets lie close together: their spread, from where one reaches 1 per μm to where all do, is 0.01 eV.", "Up to 9 eV, the mean ε₂, smoothed by 0.1 eV, has 6 peaks, of which the lowest in energy and the most prominent are 0.41 at 1.8 eV, 0.83 at 2.2 eV, 1.7 at 3.8 eV and 4.9 at 4.6 eV.", "Light of 589 nm lies above the direct gap, so the index there is the real part of a complex one, which we haven't tested and which can change fast with the wavelength. The mean index rises by 0.0510 from 656 to 486 nm, for an Abbe number of 16.9, which doesn't count, since the crystal absorbs at or near those wavelengths.", "Sunlight (AM1.5G) offers 28.1 mA/cm² above the band gap of 1.53 eV, of which a film 500 nm thick on a mirror, with no reflection at its front, absorbs 13.6. With only the radiative loss of a perfect absorber with that gap, a film's efficiency would be 15.1%. That is as uncertain as the absorption near the edge.", "The shift exceeds the gap that it corrects, so the strength of the absorption near the edge is uncertain. Where that absorption is strong, the index is uncertain too, even at long wavelengths. In a magnet one shift for all transitions is crude, and those within an ion's own shell, which colour many such crystals, are missing. If p, d or f levels of Hg form a band edge, spin–orbit coupling mixes them, which can brighten a weak or forbidden transition, though not one that parity forbids.", "The remaining notes are on the crystal's structure and ground state.", "The ground state's band edges weren't searched for again with spin–orbit coupling, so its gap with that may be too wide.", "In r²SCAN, a gap as narrow as this crystal's is often half the real one, or less."]}, "run_times": {"this_property": ["HSE06 single point with band energies (40 atoms, 9 k-points, bands at 10 k-points, spin-polarised): 2.7 min on 32 vCPUs (Intel Xeon).", "r²SCAN single point with independent-particle optics (40 atoms, 50 k-points, 351 bands, k·p interpolation between the k-points, spin-polarised): 2.0 min on 16 vCPUs (AMD EPYC).", "r²SCAN single point with independent-particle optics (40 atoms, 50 k-points, 1 k-point for the optics, 49 empty bands, spin-polarised): 66 s on 16 vCPUs (AMD EPYC).", "Together these used 2.3 vCPU-hours."]}}